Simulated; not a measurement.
{"formula": "Sc2Zn3Ga", "space_group": "Fmmm", "property": "orbital make-up of the electronic states", "method": {"name": "r²SCAN, with Löwdin's projections of the states", "program": "our DFT code", "known_error": "In our tests on 61 crystals, our DFT code and VASP agreed within 0.05 eV on a centre and 1 point on a share nine times in ten, but another choice of orbitals often changes a share by 10 to 60% of itself, and typically moves a centre by 0.1 eV, or by 0.3 for an early metal's d and 0.7 for a metal's p."}, "notes": ["Our DFT code projects the states on free atoms' orbitals, made orthogonal by Löwdin's method, and our own script averages over energy, so counts and shares are approximate.", "A shell's centre is the mean energy of the middle 80% of its filled states, over all its element's atoms, and its marks are the means around their 10% and 90% points. Its count includes its share of the bonds, so a formally empty shell has one too.", "In our tests against measurement (in arXiv:1505.05245 and arXiv:2007.11150), r²SCAN put the d states of Zn and Cd 1.6 to 3.2 eV too high.", "Energies are from the Fermi level, and states are counted down to −17 eV. A shell may have gaps between its marks, so its centre is a mean and needn't be a level. Weight in a distant band can pull a mark far out, and the centre too.", "Densities of states are of both spins, and are converged to about 5%, except beside narrow peaks and in dips. Those at the Fermi level are averaged over about 0.1 eV, so beside a steep edge they take in its tail.", "The rest of the states lies in shells that aren't named, such as most elements' outer s, or in no orbital, as between the atoms. Most metals' empty p shells aren't projected on, so their neighbours' counts and shares take in part of that weight.", "The d shell of Sc is wide enough to take in part of the neighbours' states, so its weight in the filled states and at the Fermi level can be too high."], "caution": "The crystal's structure or ground state is in some doubt; see the notes after the results.", "structure": {"cell": {"a": 6.444, "b": 8.599, "c": 14.887}, "sites": [["Sc", "8f", 0.25, 0.25, 0.25], ["Sc", "8g", 0.2478, 0, 0], ["Zn", "8i", 0, 0, 0.1659], ["Zn", "16m", 0, 0.2495, 0.0828], ["Ga", "8i", 0, 0, 0.3339]], "relaxed_in": "r²SCAN", "starting_structure": "a calculated one from the Alexandria database"}, "values": {"filled_shells": {"Sc 3d": {"electrons_per_atom": 2.1, "centre_eV": -1.69, "lower_mark_eV": -5.6, "upper_mark_eV": -0.2}, "Zn 3d": {"electrons_per_atom": 9.9, "centre_eV": -7.41, "lower_mark_eV": -7.8, "upper_mark_eV": -7.0}, "Ga 4s": {"electrons_per_atom": 1.4, "centre_eV": -6.76, "lower_mark_eV": -8.8, "upper_mark_eV": -3.0}, "Ga 4p": {"electrons_per_atom": 3.3, "centre_eV": -2.57, "lower_mark_eV": -6.2, "upper_mark_eV": -0.7}}, "states_at_the_fermi_level_per_eV_per_atom": 0.51, "mean_states_per_eV_per_atom_in_ranges_from_the_fermi_level": {"−1.5 to 0 eV": 0.55, "−0.3 to 0 eV": 0.56, "0 to 0.3 eV": 0.49, "0 to 1.5 eV": 0.45}, "shares_at_the_fermi_level_percent": {"Sc 3d": 68, "Ga 4p": 11, "Zn 3d": 2, "the rest": 20}, "states_at_the_fermi_level_per_eV_per_atom_of_its_element": {"Sc 3d": 1.04, "Zn 3d": 0.016, "Ga 4s": 0.007, "Ga 4p": 0.33}}, "ground_state": {"method": "r²SCAN", "program": "our DFT code", "energy_above_hull_meV_per_atom": 15, "magnetic_order": "ferromagnetic", "kind_of_order_is_decided_in_this_method": false}, "notes_on_the_results": {"notes": ["Within 1.5 eV of the Fermi level the density of states, per eV and atom and averaged over about 0.1 eV, is highest (0.71) at −1.00 eV. It stays above half of that from −1.98 to +1.13 eV, which reaches beyond those 1.5 eV. Within 1.5 eV of the Fermi level it is lowest (0.35) at +1.25 eV.", "The remaining notes are on the crystal's structure and ground state.", "The magnetic order is undecided, since the lowest states are too close to rank with confidence. DFT often gives a metal weak moments that the real one lacks, so this one's may not be real."]}, "run_times": {"this_property": ["Our DFT code, r²SCAN single point with density of states (12 atoms, 7×7×7 k-mesh, 14×14×14 k-mesh for the density of states, spin-polarised): 87 s on 16 vCPUs (AMD EPYC)."]}}